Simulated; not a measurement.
{"material": "amorphous Ta₀.₆Al₀.₄O₂.₁ on GaN", "family": "amorphous insulators on GaN and silicon carbide", "design": {"channel": "GaN", "host": "Ta", "guest": "Al", "share": 0.4, "nitrogen": 0}, "what": "one cell of amorphous Ta₀.₆Al₀.₄O₂.₁", "formula": "Al14Ta20O71", "method": "Quenched from the melt with the learned potential PET-MAD, which also gave the vibrations, and relaxed with its cell in r²SCAN (our DFT code). The gap with vibrations is from one snapshot, so its difference from the gap at rest is noisy. A gap is at Γ. It passes over one filled level for every 20 anions, and up to as many empty ones that are spread over fewer than ten atoms. The optical permittivity is from r²SCAN in VASP.", "check_against_measurements": {"summary": "Barriers for holes were compared with 18 photoemission values from three groups, mostly of simple oxides on GaN. A change of insulator within one group's values was 0.63 eV off, against 1.03 eV for predicting no change, but among the metal oxides alone it was hardly better than predicting no change. Barriers for electrons failed the same check (1.6 eV off, no better than no change), and oxynitrides, the interface's own dipole and the other properties are unchecked.", "properties": {"barrier for holes": {"bar": "missed, with an error in a change of 0.63 eV, where 0.5 was allowed and predicting no change gives 1.03", "least_change_taken_as_resolved": "0.65 eV"}}, "failed": {"barrier for electrons": "an error in a change of 1.63 eV, against a bar of 0.50 and 1.60 for predicting no change"}}, "known_limit": "Against 12 measured cases on GaN and SiC, ten of this method's conduction edges were within about 0.8 eV, as often high as low. MgO's was about 3 eV too low, and that of an oxide of Al and Ti 1.5 eV too high. So a change in the barrier for electrons between insulators was no better than predicting none.", "caveats": ["By our own rule, a cell is partly crystallised if its cations' strongest Bragg peak is over half a perfect crystal's. Glassy ones have 0.15 to 0.4 of it, and some lie between.", "The hybrid's gaps of these glasses can miss those of real films by about 2 eV either way. Silica's is 9.9 eV against a measured 8.9 (Afanas'ev and Stesmans, 2000), and MgO's barriers on GaN are 2.3 eV for holes and 0.1 for electrons, against a measured 1.2 and 2.8 (Supardan and colleagues, 2019)."], "quench_ps": 13.8, "partly_crystallised": false, "density_g_cm3": 5.524, "optical_permittivity_zz": 3.213, "gap_ev": {"r2scan": 4.255, "hse06": 5.378, "dielectric_dependent_pbe0": 6.739, "dielectric_dependent_pbe0_with_vibrations": 6.249}, "cations": {"Al": {"anions_around": 4.5, "median_bond_angstrom": 1.804}, "Ta": {"anions_around": 5.3, "median_bond_angstrom": 1.924}}, "largest_force_left_ev_angstrom": 0.054, "structure_from_learned_potential": {"lattice_angstrom": [[11.425, 0.0, 0.0], [0.0, 11.425, 0.0], [0.0, 0.0, 11.425]], "sites_fractional": [["O", 0.93, 0.2155, 0.2395], ["Al", 0.0284, 0.1294, 0.9971], ["Ta", 0.2271, 0.4549, 0.3355], ["O", 0.9379, 0.6691, 0.1816], ["Al", 0.9684, 0.1023, 0.3556], ["Al", 0.7742, 0.0973, 0.5857], ["O", 0.8688, 0.1555, 0.0183], ["O", 0.4979, 0.221, 0.1784], ["O", 0.2914, 0.0001, 0.7902], ["O", 0.4199, 0.1436, 0.4008], ["O", 0.1588, 0.9301, 0.5381], ["O", 0.485, 0.3165, 0.5708], ["O", 0.9628, 0.4945, 0.8842], ["Ta", 0.8044, 0.7827, 0.1333], ["O", 0.7039, 0.1188, 0.2352], ["Ta", 0.0603, 0.196, 0.6034], ["Al", 0.449, 0.9113, 0.3111], ["Ta", 0.782, 0.2291, 0.1392], ["Al", 0.8588, 0.5274, 0.1971], ["Al", 0.5536, 0.1518, 0.3112], ["O", 0.4543, 0.9295, 0.1613], ["O", 0.0706, 0.8151, 0.7692], ["O", 0.967, 0.246, 0.8507], ["O", 0.5929, 0.3022, 0.3508], ["O", 0.0702, 0.1698, 0.4452], ["Al", 0.4746, 0.3634, 0.2548], ["Ta", 0.1013, 0.6332, 0.1313], ["O", 0.8998, 0.1896, 0.6013], ["O", 0.7456, 0.1407, 0.7524], ["O", 0.546, 0.7977, 0.6451], ["O", 0.6475, 0.1626, 0.5301], ["O", 0.3346, 0.3978, 0.1674], ["O", 0.1327, 0.7978, 0.2181], ["O", 0.2234, 0.5894, 0.2395], ["O", 0.2632, 0.1915, 0.5964], ["Ta", 0.1616, 0.8493, 0.3897], ["O", 0.0928, 0.7402, 0.001], ["Ta", 0.5241, 0.8975, 0.0196], ["Ta", 0.3173, 0.4216, 0.0065], ["O", 0.8631, 0.6984, 0.9517], ["O", 0.5496, 0.483, 0.1961], ["O", 0.4012, 0.2854, 0.9639], ["O", 0.7734, 0.8593, 0.2724], ["Ta", 0.9867, 0.8407, 0.9134], ["Ta", 0.1723, 0.9256, 0.7009], ["O", 0.8337, 0.5119, 0.3487], ["O", 0.1537, 0.3225, 0.2845], ["O", 0.7327, 0.6255, 0.1501], ["O", 0.9346, 0.8827, 0.0872], ["Ta", 0.7961, 0.2415, 0.8612], ["O", 0.6908, 0.8623, 0.0459], ["O", 0.0865, 0.3526, 0.6519], ["O", 0.0829, 0.0668, 0.7016], ["O", 0.1811, 0.5263, 0.0286], ["O", 0.4908, 0.5676, 0.526], ["Ta", 0.0907, 0.6267, 0.5143], ["O", 0.8426, 0.8827, 0.829], ["Al", 0.5132, 0.2006, 0.0246], ["Ta", 0.8009, 0.5474, 0.4983], ["O", 0.2278, 0.7069, 0.4521], ["O", 0.8336, 0.0582, 0.4225], ["O", 0.9361, 0.5625, 0.5822], ["Ta", 0.4144, 0.1613, 0.5599], ["O", 0.7951, 0.389, 0.145], ["O", 0.0745, 0.2822, 0.0365], ["O", 0.0765, 0.5184, 0.3939], ["O", 0.0368, 0.9672, 0.3209], ["O", 0.5216, 0.0566, 0.9806], ["O", 0.575, 0.9966, 0.3531], ["O", 0.1459, 0.6056, 0.6792], ["Al", 0.0409, 0.3207, 0.1833], ["Ta", 0.5494, 0.7123, 0.5056], ["Ta", 0.8159, 0.5675, 0.856], ["O", 0.0361, 0.9945, 0.9156], ["O", 0.7734, 0.3929, 0.81], ["O", 0.7139, 0.422, 0.5488], ["O", 0.4899, 0.7762, 0.373], ["O", 0.4077, 0.8453, 0.9123], ["O", 0.3663, 0.4597, 0.6967], ["O", 0.6792, 0.5481, 0.9417], ["O", 0.0049, 0.4726, 0.1633], ["O", 0.5186, 0.7255, 0.0831], ["O", 0.5986, 0.8973, 0.8273], ["Ta", 0.7199, 0.8414, 0.7335], ["Al", 0.0602, 0.9317, 0.1715], ["Al", 0.3994, 0.446, 0.5402], ["Ta", 0.5752, 0.5795, 0.0708], ["O", 0.0925, 0.0675, 0.1192], ["O", 0.3888, 0.4136, 0.3788], ["O", 0.7099, 0.6879, 0.4842], ["O", 0.3132, 0.8166, 0.6756], ["O", 0.4374, 0.5249, 0.9809], ["O", 0.7504, 0.9424, 0.6128], ["Al", 0.0477, 0.3696, 0.9092], ["Al", 0.7283, 0.9917, 0.3332], ["O", 0.7643, 0.6709, 0.7312], ["O", 0.243, 0.4659, 0.518], ["Al", 0.6263, 0.3077, 0.5001], ["O", 0.1959, 0.3927, 0.8589], ["Ta", 0.4259, 0.9024, 0.755], ["Ta", 0.2069, 0.4573, 0.7009], ["O", 0.4661, 0.0319, 0.6487], ["O", 0.3029, 0.9205, 0.3539], ["O", 0.015, 0.7575, 0.4605], ["O", 0.6711, 0.2428, 0.9976]]}, "structure_after_r2scan": {"lattice_angstrom": [[11.44, 0.135, -0.182], [0.135, 11.18, 0.32], [-0.182, 0.32, 12.077]], "sites_fractional": [["O", 0.9384, 0.2165, 0.2351], ["Al", 0.0356, 0.1467, 0.9979], ["Ta", 0.221, 0.4523, 0.3363], ["O", 0.9349, 0.6707, 0.1765], ["Al", 0.9736, 0.1016, 0.3458], ["Al", 0.7894, 0.0811, 0.5454], ["O", 0.8767, 0.1695, 0.0248], ["O", 0.5012, 0.2243, 0.1774], ["O", 0.3003, 0.9867, 0.7746], ["O", 0.4264, 0.1015, 0.3859], ["O", 0.1632, 0.8834, 0.5423], ["O", 0.4773, 0.2979, 0.5511], ["O", 0.9514, 0.5209, 0.9164], ["Ta", 0.8054, 0.7918, 0.1168], ["O", 0.7139, 0.1246, 0.2311], ["Ta", 0.0664, 0.1739, 0.592], ["Al", 0.4369, 0.9399, 0.3323], ["Ta", 0.7863, 0.2361, 0.1354], ["Al", 0.8561, 0.53, 0.1979], ["Al", 0.5626, 0.1453, 0.2995], ["O", 0.4365, 0.9422, 0.1844], ["O", 0.0834, 0.8142, 0.7916], ["O", 0.9744, 0.2801, 0.8742], ["O", 0.583, 0.2917, 0.3504], ["O", 0.0674, 0.1604, 0.4407], ["Al", 0.4707, 0.3652, 0.2538], ["Ta", 0.0931, 0.6345, 0.1307], ["O", 0.9054, 0.1646, 0.5959], ["O", 0.7593, 0.172, 0.7789], ["O", 0.5616, 0.7802, 0.6737], ["O", 0.6538, 0.1491, 0.5242], ["O", 0.3393, 0.3969, 0.1626], ["O", 0.1241, 0.7911, 0.2191], ["O", 0.2199, 0.5807, 0.2283], ["O", 0.265, 0.1643, 0.5661], ["Ta", 0.1533, 0.8373, 0.3855], ["O", 0.0913, 0.7473, 0.0082], ["Ta", 0.5042, 0.9079, 0.0521], ["Ta", 0.3169, 0.4324, 0.0133], ["O", 0.8507, 0.7313, 0.9618], ["O", 0.5542, 0.4785, 0.1926], ["O", 0.4046, 0.302, 0.9664], ["O", 0.7952, 0.8609, 0.2539], ["Ta", 0.9887, 0.862, 0.9148], ["Ta", 0.188, 0.8913, 0.6963], ["O", 0.8207, 0.5167, 0.339], ["O", 0.1653, 0.3135, 0.2843], ["O", 0.7301, 0.6351, 0.1467], ["O", 0.9359, 0.8967, 0.078], ["Ta", 0.8043, 0.268, 0.878], ["O", 0.6701, 0.8771, 0.056], ["O", 0.1003, 0.3224, 0.6544], ["O", 0.0967, 0.0399, 0.6846], ["O", 0.1609, 0.5144, 0.0276], ["O", 0.4724, 0.5672, 0.5352], ["Ta", 0.0847, 0.6046, 0.5009], ["O", 0.8541, 0.9059, 0.8192], ["Al", 0.5166, 0.2133, 0.0319], ["Ta", 0.7922, 0.5387, 0.4823], ["O", 0.2186, 0.6817, 0.4283], ["O", 0.8406, 0.0518, 0.4076], ["O", 0.9315, 0.5386, 0.5602], ["Ta", 0.4156, 0.1376, 0.5375], ["O", 0.7918, 0.3981, 0.1428], ["O", 0.0898, 0.2908, 0.0472], ["O", 0.0658, 0.5042, 0.3824], ["O", 0.0342, 0.9646, 0.3104], ["O", 0.5117, 0.066, 0.9979], ["O", 0.5939, 0.9885, 0.337], ["O", 0.1416, 0.5902, 0.6589], ["Al", 0.0528, 0.3167, 0.1845], ["Ta", 0.5407, 0.7124, 0.5346], ["Ta", 0.8028, 0.5872, 0.8749], ["O", 0.0371, 0.0168, 0.9138], ["O", 0.764, 0.427, 0.8264], ["O", 0.7073, 0.4102, 0.5311], ["O", 0.4766, 0.8149, 0.4286], ["O", 0.4305, 0.849, 0.9205], ["O", 0.3591, 0.4239, 0.6832], ["O", 0.6605, 0.5856, 0.9487], ["O", 0.0021, 0.4695, 0.1686], ["O", 0.5023, 0.7327, 0.1176], ["O", 0.6078, 0.9331, 0.8068], ["Ta", 0.7273, 0.8593, 0.7338], ["Al", 0.0585, 0.9328, 0.1689], ["Al", 0.3896, 0.4366, 0.5334], ["Ta", 0.5691, 0.5934, 0.0814], ["O", 0.1, 0.0669, 0.113], ["O", 0.3872, 0.4182, 0.3732], ["O", 0.6951, 0.679, 0.4936], ["O", 0.3332, 0.7884, 0.6976], ["O", 0.4262, 0.5484, 0.9945], ["O", 0.7623, 0.9363, 0.6022], ["Al", 0.0591, 0.4068, 0.9394], ["Al", 0.7419, 0.9835, 0.316], ["O", 0.7783, 0.6883, 0.7459], ["O", 0.2342, 0.4543, 0.5078], ["Al", 0.6197, 0.2955, 0.4916], ["O", 0.1937, 0.4107, 0.8595], ["Ta", 0.441, 0.8937, 0.7648], ["Ta", 0.2038, 0.438, 0.7029], ["O", 0.4635, 0.011, 0.6332], ["O", 0.2846, 0.918, 0.3516], ["O", 0.0076, 0.7439, 0.451], ["O", 0.6712, 0.2528, 0.0064]]}, "run_times": ["r²SCAN and HSE06 on the channel's crystal in our DFT code (4 atoms): 11 s on 16 vCPUs (Intel Xeon).", "melt, quench and vibrations of the glass with PET-MAD, 6 runs (105 atoms): 1,544 to 1,998 s each on 4 vCPUs (AMD EPYC, Intel Xeon).", "r²SCAN relaxation of the glass in our DFT code, 6 runs (105 atoms): 143 to 488 s each on 16 vCPUs (AMD EPYC).", "levels of the glass in our DFT code, once with HSE06 and twice with dielectric-dependent PBE0, 6 runs (105 atoms): 181 to 343 s each on 16 vCPUs (AMD EPYC).", "melt and quench of the insulator on the channel with PET-MAD, 10 runs (289 atoms): 685 to 1,797 s each on 16 vCPUs (AMD EPYC, Intel Xeon).", "r²SCAN relaxation of the stack in our DFT code, 10 runs (379 atoms): 431 to 645 s each on 16 vCPUs (AMD EPYC, Intel Xeon)."]}